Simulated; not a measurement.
{"formula": "Ta2Se3S", "space_group": "P-1", "property": "relaxed structure and formation energy", "method": {"name": "r²SCAN+rVV10", "program": "dft", "known_error": "On layered crystals in our tests, it missed measured formation enthalpies by 0.08 eV per atom and volumes by 1.9% on average. Its competing phases and elements may have used any of our builds. Put on one zero, their energies agreed within 0.13 meV per atom in nine of ten, but about one magnetic run in fifty ended in another state."}, "notes": ["A learned potential took the relaxation's first steps, and DFT finished it. No distortion of lower symmetry was looked for, except any that an order of spins or orbitals brings, so the crystal may be unstable against one.", "The values with spin–orbit coupling rest on a further run, with no atom moved. All the others leave it out.", "The hull is built from a list of measured and predicted phases of these elements, in the same method. Most of those were relaxed by a learned potential and then loosely by DFT, which in a few left the potential's cell as it was.", "In our tests the cohesive energies of 22 transition metals missed by 0.4 eV per atom on average, and a compound carries its elements' errors in proportion.", "The states at the Fermi level are averaged over about 0.1 eV.", "A label such as Ta1 counts that element's sites, in the structure's order.", "The crystal's structure is within 0.1 Å of space group C2/m.", "The formation energy is relative to bcc Ta, trigonal Se and orthorhombic S₈.", "Our list of phases has no other structure of this formula, so none was compared."], "values": {"formation_energy_eV_per_atom": -0.973, "energy_above_hull_meV_per_atom": 35, "cohesive_energy_eV_per_atom": 5.62, "band_gap_eV": 0.0, "states_at_fermi_level_per_eV_per_atom": 0.5, "unenhanced_sommerfeld_coefficient_mJ_per_K2_per_mol_of_atoms": 1.17, "density_g_per_cm3": 7.96, "volume_Å3_per_atom": 21.92, "magnetic_order": "none", "formation_energy_with_spin_orbit_eV_per_atom": -0.969, "band_gap_with_spin_orbit_eV": 0.0, "states_at_fermi_level_with_spin_orbit_per_eV_per_atom": 0.51, "dimensions_of_bonding": 2, "is_polar": false, "nearest_neighbours_Å": {"Ta–S": 2.46, "Ta–Se": 2.58}, "neighbours": {"Ta1": "2 S at 2.46 Å, 4 Se (2 at 2.59 and 2 at 2.60 Å) and 6 Ta at 3.36 to 3.54 Å [TaS₂Se₄ octahedron, angles 83 to 95°]", "Ta2": "1 S at 2.46 Å, 5 Se (1 at 2.58, 2 at 2.59 and 2 at 2.60 Å) and 6 Ta (2 at 3.41, 2 at 3.45 and 2 at 3.50 Å) [TaSSe₅ octahedron, angles 83 to 97°]", "Se1": "3 Ta (1 at 2.58, 1 at 2.59 and 1 at 2.60 Å)", "Se2": "3 Ta (2 at 2.59 and 1 at 2.60 Å)", "Se3": "3 Ta (1 at 2.59 and 2 at 2.60 Å)", "S": "3 Ta at 2.46 Å"}, "lowest_mixture_of_other_formulas": [{"formula": "TaSe2", "space_group": "P6_3/mmc", "share_of_atoms": 0.69, "formation_energy_eV_per_atom": -0.938, "structure_is_from": "the Materials Project"}, {"formula": "Ta27S50", "space_group": "P1", "share_of_atoms": 0.257, "formation_energy_eV_per_atom": -1.245, "structure_is_from": "the Materials Project"}, {"formula": "TaSe3", "space_group": "P2_1/m", "share_of_atoms": 0.053, "formation_energy_eV_per_atom": -0.762, "structure_is_from": "the Materials Project"}], "energy_above_that_mixture_meV_per_atom": 35}, "structure": {"cell": {"a": 6.904, "b": 6.903, "c": 6.668, "alpha": 104.6, "beta": 90.25, "gamma": 120}, "sites": [["Ta", "2i", 0.2434, 0, 0], ["Ta", "2i", 0.2478, 0.4958, 1], ["Se", "2i", 0.1276, 0.7518, 0.26], ["Se", "2i", 0.3738, 0.2482, 0.7399], ["Se", "2i", 0.374, 0.75, 0.7447], ["S", "2i", 0.1229, 0.2442, 0.2334]], "relaxed_in": "r²SCAN+rVV10", "before_relaxation": {"source": "a calculated one from the Open Quantum Materials Database", "space_group": "P-1", "cell": {"a": 6.921, "b": 6.922, "c": 7.081, "alpha": 104.11, "beta": 90.8, "gamma": 119.99}, "sites": [["Ta", "2i", 0.2442, 0.0004, 0], ["Ta", "2i", 0.2482, 0.4955, 0.9986], ["Se", "2i", 0.1311, 0.7517, 0.248], ["Se", "2i", 0.3719, 0.2481, 0.7513], ["Se", "2i", 0.3715, 0.7504, 0.755], ["S", "2i", 0.1249, 0.2435, 0.2204]]}}, "notes_on_the_results": {"notes": ["Through its 4 Se and 2 S, Ta1 shares edges with 6 Ta. Through its 5 Se and 1 S, Ta2 shares edges with 6 Ta.", "The strongest bonds, judged by their lengths, form layers, and the shortest contact between those is Se–Se at 3.65 Å.", "No lower state came from starting with parallel or opposed spins."]}, "run_times": {"relaxation_and_ground_state": ["The learned potential PET-MAD, first guess at the structure, which DFT may not use (12 atoms): 14 s on 4 vCPUs (Intel Xeon).", "r²SCAN+rVV10 single point, 12 runs: from 8 s (12 atoms, 150 k-points, light settings) to 28 s (24 atoms, 80 k-points, spin-polarised, light settings) on 16 vCPUs, summing to 3.3 min.", "r²SCAN+rVV10 relaxation, 2 runs (12 atoms): 30 s (336 k-points, 5 steps) and 31 s (168 k-points, 8 steps) on 16 vCPUs (AMD EPYC).", "r²SCAN+rVV10 single point with band energies (12 atoms, 180 k-points, bands at 489 k-points): 37 s on 16 vCPUs (AMD EPYC).", "r²SCAN+rVV10 single point with density of states (12 atoms, 80 k-points, 640-point k-mesh for the density of states): 13 s on 16 vCPUs (AMD EPYC).", "r²SCAN+rVV10+SOC single point with density of states (12 atoms, 80 k-points, 640-point k-mesh for the density of states): 76 s on 16 vCPUs (AMD EPYC).", "Together these used 1.7 vCPU-hours."]}}